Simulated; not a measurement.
{"formula": "Cs2CeY2S6", "space_group": "C2/m", "property": "refractive index and optical absorption", "method": {"name": "r²SCAN+rVV10 by independent particles, moved to HSE06's gap, without excitons, local fields, phonons or spin–orbit coupling", "program": "dft", "known_error": "In our tests on 54 crystals with direct gaps over 1.2 eV, it missed the refractive index measured below the gap by 3% on average, while Abbe numbers were about a quarter too high, and absorption near the edge was often only half the measured."}, "notes": ["r²SCAN+rVV10 misplaces the f levels of Ce, so the transitions from or to them are unreliable.", "The onsets share the error of HSE06's gap. In our three tests on gaps that end in an empty f level, HSE06 without spin–orbit coupling lay 0 to 1.1 eV above the measured optical gap.", "Coordinates of k are in the reciprocal axes of the conventional cell.", "The remaining notes are on the crystal's structure and ground state.", "r²SCAN leaves the 4f electron of trivalent Ce at the Fermi level, which can make an insulator a metal. A partly filled 4f shell has several states in r²SCAN, and a calculation can end in one that is up to 0.1 eV per atom above the lowest.", "The gap in r²SCAN+rVV10 is typically 20 to 30% too narrow, by our tests."], "caution": "Some of these results are doubtful; see the notes after them.", "values": {"refractive_index_at_long_wavelengths": 2.15, "electronic_permittivity": 4.62, "refractive_index_at_589_nm": 2.29, "refractive_index_at_589_nm_by_polarisation": {"perpendicular to the ab plane": 2.14, "along a": 2.36, "along b": 2.37}, "birefringence_at_long_wavelengths": 0.157, "birefringence_at_589_nm": 0.237, "abbe_number": null, "onset_of_direct_absorption_at_1_per_μm_eV": 2.75, "onset_above_band_gap_eV": 0.16, "onset_of_direct_absorption_at_10_per_μm_eV": 3.06, "direct_absorption_at_589_nm_per_μm": 0, "efficiency_of_an_ideal_solar_cell_0.5_μm_thick_by_direct_absorption_percent": 8.1}, "structure": {"cell": {"a": 6.973, "b": 12.089, "c": 8.49, "beta": 106.09}, "sites": [["Cs", "4g", 0, 0.1679, 0], ["Ce", "2c", 0, 0, 0.5], ["Y", "4h", 0, 0.3336, 0.5], ["S", "4i", 0.2704, 0, 0.3211], ["S", "8j", 0.2254, 0.1661, 0.6788]], "relaxed_in": "r²SCAN+rVV10", "starting_structure": "a calculated one from the Alexandria database"}, "ground_state": {"method": "r²SCAN+rVV10", "program": "dft", "energy_above_hull_meV_per_atom": 17, "magnetic_order": "none"}, "notes_on_the_results": {"notes": ["Every transition is moved up by 1.10 eV, which makes the least direct gap 2.60 eV, as in HSE06. That is also its band gap, to within 0.02 eV.", "The transition across r²SCAN+rVV10's least direct gap, at the zone-boundary point k = (0, 1, 0), is forbidden or nearly so: its Kane energy 2|p|²/m is under 0.01 eV. The first transition at that point whose mean Kane energy is 1 eV or more lies 1.92 eV higher.", "Some polarisation reaches 1 per μm at 2.73 eV, and at 2.88 eV all of them do, a spread of 0.15 eV. The first polarisation lies at 4° from a and the last perpendicular to the ab plane, 87° apart.", "Up to 10 eV, the mean ε₂, smoothed by 0.1 eV, has peaks of 2.4 at 3.2 eV, 4.7 at 5.2 eV and 6.8 at 8.1 eV.", "The mean index rises by 0.1741 from 656 to 486 nm, for an Abbe number of 7.4, which doesn't count, since the crystal absorbs at or near those wavelengths.", "Sunlight (AM1.5G) offers 5.2 mA/cm² above the band gap of 2.59 eV, of which a film 500 nm thick on a mirror, with no reflection at its front, absorbs 3.9. With only the radiative loss of a perfect absorber with that gap, a film's efficiency would be 8.1%.", "Spin–orbit coupling, which is left out, narrows the band gap by 0.10 eV, and may move the onsets by as much.", "The remaining notes are on the crystal's structure and ground state.", "Its Ce comes out tetravalent, with no moment, which is doubtful in a compound without N, O, F or Cl: in our tests Ce was trivalent in all 30 such compounds that had a gap and a measured structure, though most of their formulas ask for that. So the real crystal, if it exists, may have moments on Ce, and then a narrower gap or none, whatever the method's usual error."]}, "run_times": {"this_property": ["HSE06 single point with band energies (11 atoms, 30 k-points, bands at 5 k-points): 2.5 min on 16 vCPUs (AMD EPYC).", "r²SCAN+rVV10 single point with independent-particle optics (11 atoms, 48 k-points, 127 bands, k·p interpolation between the k-points): 55 s on 4 vCPUs (AMD EPYC).", "r²SCAN+rVV10 single point with independent-particle optics (11 atoms, 48 k-points, 1 k-point for the optics, 44 empty bands): 41 s on 4 vCPUs (AMD EPYC).", "Together these used 46 vCPU-minutes."]}}